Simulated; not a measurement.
{"formula": "VRu", "space_group": "Pm-3m", "property": "orbital make-up of the electronic states", "method": {"name": "r²SCAN, with Löwdin's projections of the states", "program": "our DFT code", "known_error": "In our tests on 61 crystals, our DFT code and VASP agreed within 0.05 eV on a centre and 1 point on a share nine times in ten, but another choice of orbitals often changes a share by 10 to 60% of itself, and typically moves a centre by 0.1 eV, or by 0.3 for an early metal's d and 0.7 for a metal's p."}, "notes": ["Our DFT code projects the states on free atoms' orbitals, made orthogonal by Löwdin's method, and our own script averages over energy, so counts and shares are approximate.", "A shell's centre is the mean energy of the middle 80% of its filled states, over all its element's atoms, and its marks are the means around their 10% and 90% points. Its count includes its share of the bonds, so a formally empty shell has one too.", "Energies are from the Fermi level, and states are counted down to −12 eV, or −17 for V 3d. A shell may have gaps between its marks, so its centre is a mean and needn't be a level. Weight in a distant band can pull a mark far out, and the centre too.", "Densities of states are of both spins, and are converged to about 5%, except beside narrow peaks and in dips. Those at the Fermi level are averaged over about 0.1 eV, so beside a steep edge they take in its tail.", "The rest of the states lies in shells that aren't named, such as most elements' outer s, or in no orbital, as between the atoms. Most metals' empty p shells aren't projected on, so their neighbours' counts and shares take in part of that weight.", "The remaining notes are on the crystal's structure and ground state.", "A real form can lie above another if it is made at high pressure or temperature. DFT can also misrank two forms, as r²SCAN puts rutile above anatase, and hcp Co above bcc.", "r²SCAN can give a metal moments that are too large, or that the real one lacks, and can choose the wrong order."], "structure": {"cell": {"a": 2.997}, "sites": [["V", "1a", 0, 0, 0], ["Ru", "1b", 0.5, 0.5, 0.5]], "relaxed_in": "r²SCAN", "starting_structure": "a calculated one from the Materials Project"}, "values": {"filled_shells": {"V 3d": {"electrons_per_atom": 3.8, "centre_eV": -2.71, "lower_mark_eV": -5.0, "upper_mark_eV": -0.3}, "Ru 4d": {"electrons_per_atom": 7.3, "centre_eV": -3.58, "lower_mark_eV": -5.2, "upper_mark_eV": -1.7}}, "states_at_the_fermi_level_per_eV_per_atom": 0.97, "mean_states_per_eV_per_atom_in_ranges_from_the_fermi_level": {"−1.5 to 0 eV": 0.55, "−0.3 to 0 eV": 0.92, "0 to 0.3 eV": 1.11, "0 to 1.5 eV": 1.83}, "shares_at_the_fermi_level_percent": {"V 3d": 66, "Ru 4d": 30, "the rest": 4}, "states_at_the_fermi_level_per_eV_per_atom_of_its_element": {"V 3d": 1.28, "Ru 4d": 0.58}}, "ground_state": {"method": "r²SCAN", "program": "our DFT code", "energy_above_hull_meV_per_atom": 16, "magnetic_order": "ferromagnetic"}, "notes_on_the_results": {"notes": ["Within 1.5 eV of the Fermi level the density of states, per eV and atom and averaged over about 0.1 eV, is highest (2.71) at +0.85 eV. Within 1.5 eV of the Fermi level it is lowest (0.29) at −0.95 eV.", "The remaining notes are on the crystal's structure and ground state.", "Another structure of this formula, one from OQMD in space group Pmma, lies 6 meV per atom below the crystal."]}, "run_times": {"this_property": ["Our DFT code, r²SCAN single point with density of states (2 atoms, 12×12×12 k-mesh, 22×22×22 k-mesh for the density of states, spin-polarised): 9 s on 4 vCPUs (Intel Xeon)."]}}